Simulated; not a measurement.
{"formula": "Rb2La2US6", "space_group": "C2/m", "property": "relaxed structure and formation energy", "method": {"name": "r²SCAN+rVV10", "program": "dft", "known_error": "On compounds of Pa to Cm in our tests, with or without rVV10, it missed over 50 measured formation enthalpies by 0.07 to 0.08 eV per atom and 147 volumes by 2.2% on average. Its competing phases and elements may have used any of our builds. Put on one zero, their energies agreed within 0.13 meV per atom in nine of ten, but about one magnetic run in fifty ended in another state."}, "notes": ["A learned potential took the relaxation's first steps, and DFT finished it. No distortion of lower symmetry was looked for, except any that an order of spins or orbitals brings, so the crystal may be unstable against one.", "The values with spin–orbit coupling rest on a further run, with no atom moved and the spins started along c. All the others leave it out. With Pa to Cm we haven't tested the coupling's effect on the formation energy against measurement, and it can differ much between functionals and between programs.", "The hull is built from a list of measured and predicted phases of these elements, in the same method. Most of those were relaxed by a learned potential and then loosely by DFT, which in a few left the potential's cell as it was.", "In our tests the cohesive energies of Th to Cm missed by up to 1 eV per atom.", "A label such as S1 counts that element's sites, in the structure's order.", "The formation energy is relative to bcc Rb, double hcp La, α-U and orthorhombic S₈.", "Our list of phases has no other structure of this formula, so none was compared.", "A partly filled 5f shell has several states in r²SCAN, and a calculation can end in one that is up to 0.1 eV per atom above the lowest, with another gap and another ranking of the magnetic orders.", "The moments on uranium are the spins alone, without the orbital moment, which opposes the spin and is usually as large or larger. The real moments on uranium, and their order, may be quite different, or they may vanish.", "Uranium has no stable isotope, so this crystal is radioactive.", "Its gap is called direct or indirect in the zone of the magnetic cell, which is twice as large as the crystal's primitive cell and folds its bands. r²SCAN puts the filled 5f levels of uranium too high and the empty ones too low, so the real gap may be much wider than r²SCAN's.", "With spin–orbit coupling a gap in r²SCAN+rVV10 is usually too narrow, so it needn't be nearer the real one than the gap without.", "r²SCAN+rVV10 can choose the wrong magnetic order, or give one to a crystal that really has none."], "caution": "Some of these results are doubtful; see the notes after them.", "values": {"formation_energy_eV_per_atom": -2.061, "energy_above_hull_meV_per_atom": 46, "cohesive_energy_eV_per_atom": 5.2, "band_gap_eV": 0.97, "gap_is_direct": true, "least_direct_gap_eV": 0.97, "density_g_per_cm3": 4.14, "volume_Å3_per_atom": 32.09, "magnetic_order": "antiferromagnetic", "kind_of_order_is_decided_in_this_method": true, "net_moment_μB_per_formula_unit": 0.0, "formation_energy_with_spin_orbit_eV_per_atom": -2.062, "band_gap_with_spin_orbit_eV": 0.79, "dimensions_of_bonding": 3, "is_polar": false, "nearest_neighbours_Å": {"U–S": 2.71, "La–S": 2.88, "Rb–S": 3.36}, "neighbours": {"Rb": "6 S (4 at 3.36 and 2 at 3.43 Å) [RbS₆ octahedron, angles 73 to 105°]", "La": "6 S (2 at 2.88, 2 at 2.90 and 2 at 2.91 Å) [LaS₆ octahedron, angles 80 to 98°]", "U": "6 S (2 at 2.71 and 4 at 2.75 Å) [US₆ octahedron, angles 86 to 94°]", "S1": "1 U at 2.71 Å, 2 La at 2.90 Å and 2 Rb at 3.36 Å", "S2": "1 U at 2.75 Å, 2 La at 2.88 and 2.91 Å and 2 Rb at 3.36 and 3.43 Å"}, "lowest_mixture_of_other_formulas": [{"formula": "RbLaS2", "space_group": "R-3m", "share_of_atoms": 0.364, "formation_energy_eV_per_atom": -2.191, "structure_is_from": "the Materials Project"}, {"formula": "La2US5", "space_group": "Pnma", "share_of_atoms": 0.364, "formation_energy_eV_per_atom": -2.323, "structure_is_from": "the Materials Project"}, {"formula": "Rb2US3", "space_group": "C2/m", "share_of_atoms": 0.273, "formation_energy_eV_per_atom": -1.705, "structure_is_by_analogy": true}], "energy_above_that_mixture_meV_per_atom": 46}, "structure": {"cell": {"a": 7.316, "b": 12.582, "c": 8.055, "beta": 107.8}, "sites": [["Rb", "4g", 0, 0.1702, 0], ["La", "4h", 0, 0.3342, 0.5], ["U", "2c", 0, 0, 0.5], ["S", "4i", 0.247, 0, 0.3086], ["S", "8j", 0.2218, 0.1602, 0.6915]], "relaxed_in": "r²SCAN+rVV10", "before_relaxation": {"source": "a calculated one from the Alexandria database", "space_group": "C2/m", "cell": {"a": 7.345, "b": 12.607, "c": 8.186, "beta": 107.4}, "sites": [["Rb", "4g", 0, 0.1692, 0], ["La", "4h", 0, 0.3342, 0.5], ["U", "2c", 0, 0, 0.5], ["S", "4i", 0.2477, 0, 0.3123], ["S", "8j", 0.2191, 0.1596, 0.6871]]}}, "notes_on_the_results": {"notes": ["Through its 6 S, La shares edges with 3 La and 3 U. Through its 6 S, U shares edges with 6 La. That count leaves out Rb.", "In its magnetic order, a distortion strains the crystal by up to 0.2%, which is averaged out in the structure that is given."]}, "run_times": {"relaxation_and_ground_state": ["The learned potential PET-OMat, first guess at the structure, which DFT may not use (11 atoms): 9 s on 4 vCPUs (AMD EPYC).", "r²SCAN+rVV10 single point, 2 runs (11 atoms): 12 s (24 k-points, spin-polarised) and 13 s (63 k-points, light settings) on 4 vCPUs.", "r²SCAN+rVV10 single point, 10 runs (spin-polarised): from 5 s (11 atoms, 4×4×4 k-mesh, light settings) to 81 s (22 atoms, 72 k-points) on 16 vCPUs, summing to 3.8 min.", "r²SCAN+rVV10 relaxation (11 atoms, 63 k-points, spin-polarised, 6 steps): 95 s on 16 vCPUs (AMD EPYC).", "r²SCAN+rVV10 relaxation (22 atoms, 32 k-points, spin-polarised, 5 steps): 16 min on 32 vCPUs (Intel Xeon).", "r²SCAN+rVV10 relaxation, with its SCF unconverged (22 atoms, 32 k-points, spin-polarised): 3.8 min on 16 vCPUs (Intel Xeon).", "r²SCAN+rVV10 single point with band energies, 3 runs (22 atoms, spin-polarised): from 37 s (18 k-points, bands at 13 k-points) to 3.0 min (72 k-points, bands at 75 k-points) on 16 vCPUs (Intel Xeon), summing to 6.0 min.", "r²SCAN+rVV10+SOC single point with band energies, 2 runs (22 atoms, 18 k-points): 71 s (with a search for the band edges over many further k-points) and 90 s (bands at 13 k-points) on 16 vCPUs.", "Together these used 13 vCPU-hours."]}}